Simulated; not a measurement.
{"formula": "CaYb(CN2)Cl2", "space_group": "Cm", "property": "orbital make-up of the electronic states", "method": {"name": "r²SCAN, with Löwdin's projections of the states", "program": "our DFT code", "known_error": "In our tests on 61 crystals, our DFT code and VASP agreed within 0.05 eV on a centre and 1 point on a share nine times in ten, but another choice of orbitals often changes a share by 10 to 60% of itself, and typically moves a centre by 0.1 eV, or by 0.3 for an early metal's d and 0.7 for a metal's p."}, "notes": ["Our DFT code projects the states on free atoms' orbitals, made orthogonal by Löwdin's method, and our own script averages over energy, so counts and shares are approximate.", "A shell's centre is the mean energy of the middle 80% of its filled states, over all its element's atoms, and its marks are the means around their 10% and 90% points. Its count includes its share of the bonds, so a formally empty shell has one too.", "What a shell has below the lowest energy that is counted, as in the 2s bands of N, O and F, is left out, so its count can be short.", "Energies are from the valence-band top, and states are counted down to −12 eV. A shell may have gaps between its marks, so its centre is a mean and needn't be a level. Weight in a distant band can pull a mark far out, and the centre too.", "The shares of the highest filled and the lowest empty state are means over any states that are degenerate with them. Those within 0.3 eV can differ, since a flatter band nearby can outweigh that state.", "The rest of the states lies in shells that aren't named, such as most elements' outer s, or in no orbital, as between the atoms. Most metals' empty p shells aren't projected on, so their neighbours' counts and shares take in part of that weight.", "The empty d shell of Ca is projected on for the shares, and not for the counts.", "The d shells of Ca and Yb are wide enough to take in part of the neighbours' states, so their weight in the filled states can be too high.", "These states are calculated without spin–orbit coupling, which would split Yb 4f.", "The remaining notes are on the crystal's structure and ground state.", "r²SCAN binds trivalent Yb too weakly, by about 0.6 eV for each Yb atom beyond its usual error, and divalent YbCl₂ by 0.4, in our tests against measurement.", "r²SCAN puts ytterbium's filled 4f states too high, so the real gap may be much wider than r²SCAN's.", "With spin–orbit coupling a gap in r²SCAN is usually too narrow, so it needn't be nearer the real one than the gap without."], "structure": {"cell": {"a": 9.358, "b": 3.964, "c": 6.92, "beta": 98.38}, "sites": [["Ca", "2a", 0, 0, 0], ["Yb", "2a", 0.3717, 0, 0.5439], ["C", "2a", 0.6858, 0, 0.7711], ["N", "2a", 0.5673, 0, 0.8272], ["N", "2a", 0.8045, 0, 0.7147], ["Cl", "2a", 0.0603, 0, 0.4209], ["Cl", "2a", 0.3138, 0, 0.1268]], "relaxed_in": "r²SCAN", "starting_structure": "a calculated one from the Open Quantum Materials Database"}, "values": {"filled_shells": {"Yb 5d": {"electrons_per_atom": 0.9, "centre_eV": -6.91, "lower_mark_eV": -9.1, "upper_mark_eV": -4.2}, "Yb 4f": {"electrons_per_atom": 13.9, "centre_eV": -0.08, "lower_mark_eV": -0.1, "upper_mark_eV": 0.0}, "C 2p": {"electrons_per_atom": 1.9, "centre_eV": -8.36, "lower_mark_eV": -8.7, "upper_mark_eV": -7.1}, "N 2p": {"electrons_per_atom": 4.0, "centre_eV": -6.58, "lower_mark_eV": -9.2, "upper_mark_eV": -4.3}, "Cl 3p": {"electrons_per_atom": 5.6, "centre_eV": -6.27, "lower_mark_eV": -7.3, "upper_mark_eV": -5.6}}, "shares_within_0.3_eV_of_the_valence_band_top_percent": {"Yb 4f": 99}, "shares_within_0.3_eV_of_the_conduction_band_bottom_percent": {"Ca 3d": 42, "Yb 5d": 25, "C 2p": 13, "N 2p": 6, "Cl 3p": 2, "Yb 4f": 1, "the rest": 12}, "shares_of_the_highest_filled_state_percent": {"Yb 4f": 97, "N 2p": 1, "Cl 3p": 1}, "shares_of_the_lowest_empty_state_percent": {"Ca 3d": 38, "Yb 5d": 30, "C 2p": 14, "N 2p": 5, "Yb 4f": 1, "Cl 3p": 1, "the rest": 9}}, "ground_state": {"method": "r²SCAN", "program": "our DFT code", "energy_above_hull_meV_per_atom": 0, "magnetic_order": "none"}, "run_times": {"this_property": ["Our DFT code, r²SCAN single point with density of states, 2 runs (7 atoms, 196 k-points, 1,800-point k-mesh for the density of states): 43 to 44 s each on 16 vCPUs (Intel Xeon).", "Of these, the runs added for the analysis of the shells (methods run: r²SCAN) used 11 vCPU-minutes.", "Of these, the runs added for the analysis of the band edges (methods run: r²SCAN) used 12 vCPU-minutes.", "A calculation may also rest on runs that weren't added for it."]}}